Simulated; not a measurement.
{"formula": "ThIr2Si2", "space_group": "P4/nmm", "property": "orbital make-up of the electronic states", "method": {"name": "r²SCAN, with Löwdin's projections of the states", "program": "our DFT code", "known_error": "In our tests on 61 crystals, our DFT code and VASP agreed within 0.05 eV on a centre and 1 point on a share nine times in ten, but another choice of orbitals often changes a share by 10 to 60% of itself, and typically moves a centre by 0.1 eV, or by 0.3 for an early metal's d and 0.7 for a metal's p."}, "notes": ["Our DFT code projects the states on free atoms' orbitals, made orthogonal by Löwdin's method, and our own script averages over energy, so counts and shares are approximate.", "A shell's centre is the mean energy of the middle 80% of its filled states, over all its element's atoms, and its marks are the means around their 10% and 90% points. Its count includes its share of the bonds, so a formally empty shell has one too.", "Energies are from the Fermi level, and states are counted down to −12 eV, or −17 for Th 6d and Si 3p. A shell may have gaps between its marks, so its centre is a mean and needn't be a level. Weight in a distant band can pull a mark far out, and the centre too.", "Densities of states are of both spins, and are converged to about 5%, except beside narrow peaks and in dips. Those at the Fermi level are averaged over about 0.1 eV, so beside a steep edge they take in its tail.", "The rest of the states lies in shells that aren't named, such as most elements' outer s, or in no orbital, as between the atoms. Most metals' empty p shells aren't projected on, so their neighbours' counts and shares take in part of that weight.", "The d shell of Th is wide enough to take in part of the neighbours' states, so its weight in the filled states and at the Fermi level can be too high.", "The f shell of Th is empty in the free atom, so its count is mixed in from other states, and its weight in the filled states and at the Fermi level depends much on the projection.", "These states are calculated without spin–orbit coupling, which would split Ir 5d, Th 5f and Th 6d."], "structure": {"origin_choice": 2, "cell": {"a": 4.18, "c": 9.923}, "sites": [["Th", "2c", 0.25, 0.25, 0.2567], ["Ir", "2a", 0.75, 0.25, 0], ["Ir", "2c", 0.25, 0.25, 0.6263], ["Si", "2b", 0.75, 0.25, 0.5], ["Si", "2c", 0.25, 0.25, 0.8701]], "relaxed_in": "r²SCAN", "starting_structure": "a calculated one from the Materials Project"}, "values": {"filled_shells": {"Th 6d": {"electrons_per_atom": 2.8, "centre_eV": -3.18, "lower_mark_eV": -8.3, "upper_mark_eV": -0.4}, "Th 5f": {"electrons_per_atom": 0.6, "centre_eV": -2.25, "lower_mark_eV": -5.7, "upper_mark_eV": -0.3}, "Ir 5d": {"electrons_per_atom": 8.0, "centre_eV": -3.54, "lower_mark_eV": -6.0, "upper_mark_eV": -1.5}, "Si 3p": {"electrons_per_atom": 2.7, "centre_eV": -4.16, "lower_mark_eV": -7.0, "upper_mark_eV": -0.8}}, "states_at_the_fermi_level_per_eV_per_atom": 0.53, "mean_states_per_eV_per_atom_in_ranges_from_the_fermi_level": {"−1.5 to 0 eV": 0.55, "−0.3 to 0 eV": 0.44, "0 to 0.3 eV": 0.48, "0 to 1.5 eV": 0.38}, "shares_at_the_fermi_level_percent": {"Th 6d": 38, "Ir 5d": 22, "Si 3p": 18, "Th 5f": 11, "the rest": 10}, "states_at_the_fermi_level_per_eV_per_atom_of_its_element": {"Th 6d": 1.01, "Th 5f": 0.29, "Ir 5d": 0.29, "Si 3p": 0.24}}, "ground_state": {"method": "r²SCAN", "program": "our DFT code", "energy_above_hull_meV_per_atom": 0, "magnetic_order": "none"}, "notes_on_the_results": {"notes": ["Within 1.5 eV of the Fermi level the density of states, per eV and atom and averaged over about 0.1 eV, is highest (0.67) at −0.85 eV. Within 1.5 eV of the Fermi level it is lowest (0.28) at +0.80 eV."]}, "run_times": {"this_property": ["Our DFT code, r²SCAN single point with density of states (10 atoms, 324 k-points, 1,792-point k-mesh for the density of states): 15 s on 16 vCPUs (AMD EPYC)."]}}